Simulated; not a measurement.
{"formula": "PbBeGeO4", "space_group": "Cm", "property": "relaxed structure and formation energy", "method": {"name": "r²SCAN", "program": "dft", "known_error": "On oxides and halides in our tests, it missed measured formation enthalpies by 0.07 eV per atom and volumes by 1% on average. Its competing phases and elements may have used any of our builds. Put on one zero, their energies agreed within 0.13 meV per atom in nine of ten, but about one magnetic run in fifty ended in another state."}, "notes": ["A learned potential took the relaxation's first steps, and DFT finished it. No distortion of lower symmetry was looked for, except any that an order of spins or orbitals brings, so the crystal may be unstable against one.", "The values with spin–orbit coupling rest on a further run, with no atom moved. All the others leave it out. In our tests on four compounds of Pb, formation energies lay 0.12 eV per atom below measured enthalpies on average without the coupling, and 0.03 below with it.", "The hull is built from a list of measured and predicted phases of these elements, in the same method. Most of those were relaxed by a learned potential and then loosely by DFT, which in a few left the potential's cell as it was.", "Without spin–orbit coupling, which lowers free atoms of Tl, Pb, Bi and Po, the cohesive energy is too high.", "A label such as O1 counts that element's sites, in the structure's order.", "The formation energy is relative to fcc Pb, hcp Be, diamond Ge and O₂ molecules.", "Our list of phases has no other structure of this formula, so none was compared.", "The gap in r²SCAN is typically 20 to 30% too narrow, by our tests.", "With spin–orbit coupling a gap in r²SCAN is usually too narrow, so it needn't be nearer the real one than the gap without."], "values": {"formation_energy_eV_per_atom": -2.009, "energy_above_hull_meV_per_atom": 19, "cohesive_energy_eV_per_atom": 5.13, "band_gap_eV": 4.39, "gap_is_direct": false, "least_direct_gap_eV": 4.48, "density_g_per_cm3": 6.18, "volume_Å3_per_atom": 13.53, "magnetic_order": "none", "formation_energy_with_spin_orbit_eV_per_atom": -1.964, "band_gap_with_spin_orbit_eV": 4.01, "least_direct_gap_with_spin_orbit_eV": 4.07, "dimensions_of_bonding": 3, "is_polar": true, "nearest_neighbours_Å": {"Be–O": 1.62, "Ge–O": 1.74, "Pb–O": 2.3}, "neighbours": {"Pb": "5 O (1 at 2.30, 2 at 2.40 and 2 at 2.84 Å) [2 more O at 3.13 Å]", "Be": "4 O (2 at 1.62 and 2 at 1.65 Å) [BeO₄ tetrahedron, angles 100 to 114°]", "Ge": "4 O (1 at 1.74, 2 at 1.75 and 1 at 1.77 Å) [GeO₄ tetrahedron]", "O1": "1 Be at 1.62 Å, 1 Ge at 1.77 Å and 1 Pb at 2.30 Å", "O2": "1 Be at 1.62 Å, 1 Ge at 1.74 Å and 2 Pb at 2.84 Å", "O3": "1 Be at 1.65 Å, 1 Ge at 1.75 Å and 1 Pb at 2.40 Å"}, "shortest_distances_of_other_pairs_Å": {"Pb–Be": 2.98, "Be–Ge": 2.99, "Pb–Ge": 3.53}, "lowest_mixture_of_other_formulas": [{"formula": "PbGeO3", "space_group": "R-3", "share_of_atoms": 0.714, "formation_energy_eV_per_atom": -1.647, "structure_is_from": "the Materials Project"}, {"formula": "BeO", "space_group": "P6_3mc", "share_of_atoms": 0.286, "formation_energy_eV_per_atom": -2.978, "structure_is_from": "the Materials Project"}], "energy_above_that_mixture_meV_per_atom": 19}, "structure": {"cell": {"a": 8.621, "b": 5.358, "c": 4.897, "beta": 123.11}, "sites": [["Pb", "2a", 0, 0, 0], ["Be", "2a", 0.255, 0, 0.7236], ["Ge", "2a", 0.502, 0, 0.4703], ["O", "2a", 0.29, 0, 0.0844], ["O", "2a", 0.4576, 0, 0.7773], ["O", "4b", 0.1272, 0.2349, 0.4943]], "relaxed_in": "r²SCAN", "before_relaxation": {"source": "a calculated one, made by putting other elements into a structure from the Materials Project or the Crystallography Open Database and relaxing it with the learned potential PET-OMat", "space_group": "Cm", "cell": {"a": 8.784, "b": 5.4, "c": 4.995, "beta": 123.58}, "sites": [["Pb", "2a", 0, 0, 0], ["Be", "2a", 0.252, 0, 0.7208], ["Ge", "2a", 0.4988, 0, 0.4686], ["O", "2a", 0.2884, 0, 0.0795], ["O", "2a", 0.4528, 0, 0.7706], ["O", "4b", 0.1251, 0.2354, 0.4941]]}}, "notes_on_the_results": {"notes": ["Through its 5 O, Pb shares an edge with 1 Be, and corners with 2 Pb (Pb–O–Pb 141°), 3 Be and 5 Ge. Through its 4 O, Be shares an edge with 1 Pb, and corners with 3 Pb and 4 Ge. Through its 4 O, Ge shares corners with 5 Pb and 4 Be.", "No moments survive from a start with parallel spins.", "The band gap is indirect, from a point near k = (0, 0.57, 0) to a point near k = (0.66, 0, −0.4). The least direct gap lies at the zone-boundary point k = (0.5, 0.5, 0). Here k is in the reciprocal axes of the conventional cell."]}, "run_times": {"relaxation_and_ground_state": ["r²SCAN single point, 3 runs (7 atoms): from 3 s (4×4×4 k-mesh) to 18 s (392 k-points) on 4 vCPUs (Intel Xeon), summing to 30 s.", "r²SCAN relaxation (7 atoms, 105 k-points, 5 steps): 11 s on 4 vCPUs (Intel Xeon 6975P-C).", "r²SCAN single point with band energies, 3 runs (7 atoms, 105 k-points): from 5 s (bands at 40 k-points) to 12 s (bands at 187 k-points) on 4 vCPUs (Intel Xeon 6975P-C), summing to 22 s.", "r²SCAN+SOC single point with band energies, 2 runs (7 atoms, 4×4×4 k-mesh): 8 s (bands at 12 k-points) and 18 s (with a search for the band edges over many further k-points) on 4 vCPUs.", "Together these used 5.9 vCPU-minutes."]}}